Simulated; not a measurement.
{"formula": "Cd5(BO3)3F", "space_group": "Cm", "property": "elastic stiffness", "method": {"name": "r²SCAN, from the stresses under strains of about 1% with the atoms relaxed, at 0 K", "program": "dft", "known_error": "In our tests of r²SCAN on semiconductors and insulators without moments, the bulk modulus was typically 6% from the measured one (167 crystals), and the shear modulus 4%, mostly too high (57)."}, "notes": ["The constants are the independent ones, in Voigt's notation, with x along a and y in the plane of a and b.", "The first three moduli are a polycrystal's, as Hill's means of Reuss's and Voigt's bounds, and they give the sound speeds and the Debye temperature. The hydrostatic bulk modulus is a single crystal's, in the limit of zero pressure. The minimum conductivity is Cahill's estimate of what vibrations alone would carry in the same solid fully disordered, at high temperature, and isn't the crystal's.", "An elastically stable crystal can still have unstable vibrations.", "The remaining notes are on the crystal's structure and ground state.", "The gap of an oxide of Zn, Cd, In or tetravalent Sn in r²SCAN is often half the real one."], "structure": {"cell": {"a": 8.039, "b": 15.888, "c": 3.431, "beta": 99.59}, "sites": [["Cd", "2a", 0, 0, 0], ["Cd", "4b", 0.1076, 0.3813, 0.2874], ["Cd", "4b", 0.2296, 0.1765, 0.6274], ["B", "2a", 0.3512, 0, 0.6775], ["B", "4b", 0.4106, 0.3032, 0.0453], ["O", "2a", 0.1794, 0, 0.5796], ["O", "4b", 0.0497, 0.1448, 0.0613], ["O", "4b", 0.2552, 0.3263, 0.8391], ["O", "4b", 0.4215, 0.2273, 0.2394], ["O", "4b", 0.4373, 0.0753, 0.7259], ["F", "2a", 0.7947, 0, 0.395]], "relaxed_in": "r²SCAN", "starting_structure": "a measured one from the Crystallography Open Database"}, "values": {"bulk_modulus_GPa": 112, "shear_modulus_GPa": 30.7, "young_modulus_GPa": 84.4, "poisson_ratio": 0.37, "elastically_stable": true, "elastic_constants_GPa": {"C11": 177, "C12": 79.9, "C13": 103, "C22": 148, "C23": 84.7, "C33": 162, "C44": 18.6, "C55": 32.8, "C66": 36.7, "C15": 13.1, "C25": 6.4, "C35": 5.8, "C46": 4.5}, "density_g_per_cm3": 5.82, "hydrostatic_bulk_modulus_GPa": 110, "bulk_modulus_bounds_GPa": [110, 114], "shear_modulus_bounds_GPa": [29.2, 32.2], "universal_anisotropy_index": 0.55, "bulk_over_shear_modulus": 3.64, "young_moduli_along_x_y_z_GPa": [103, 97.5, 88.8], "linear_compressibilities_along_x_y_z_per_TPa": [2.51, 4.05, 2.54], "longitudinal_sound_speed_km_per_s": 5.12, "transverse_sound_speed_km_per_s": 2.3, "mean_sound_speed_km_per_s": 2.59, "debye_temperature_K": 337, "minimum_lattice_thermal_conductivity_W_per_m_K": 1.0}, "ground_state": {"method": "r²SCAN", "program": "dft", "energy_above_hull_meV_per_atom": 1, "magnetic_order": "none"}, "run_times": {"this_property": ["r²SCAN relaxation in a fixed cell for the elastic constants, 9 runs (18 atoms, 84 k-points): from 20 s (4 steps) to 42 s (6 steps) on 16 vCPUs (AMD EPYC), summing to 4.3 min."]}}